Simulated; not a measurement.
{"formula": "SrFeTeO6", "space_group": "C2", "property": "magnetic ground state among collinear orders", "method": {"name": "r²SCAN", "program": "dft", "known_error": "On insulators without a U in our tests, it told rightly whether a magnet has a net moment or is an antiferromagnet in 124 of 135, missed measured ordered moments by 0.4 μB on average, and gave an order to 9 of 22 that really have none. Its competing phases and elements may have used any of our builds. Put on one zero, their energies agreed within 0.13 meV per atom in nine of ten, but about one magnetic run in fifty ended in another state."}, "notes": ["The moments are spins alone, and a site's is that within a sphere whose radius is about 0.4 of its atom's shortest bond.", "A label such as O1 counts that element's sites, in the structure's order.", "The values with spin–orbit coupling rest on a further run, with no atom moved and the spins started along c. All the others leave it out."], "caution": "Some of these results are doubtful; see the notes after them.", "structure": {"cell": {"a": 5.256, "b": 8.669, "c": 5.403, "beta": 91.94}, "sites": [["Sr", "2a", 0, 0, 0], ["Fe", "2b", 0, 0.6732, 0.5], ["Te", "2b", 0, 0.3341, 0.5], ["O", "4c", 0.1165, 0.5109, 0.6976], ["O", "4c", 0.1808, 0.1992, 0.7161], ["O", "4c", 0.1906, 0.8176, 0.6874]], "relaxed_in": "r²SCAN", "starting_structure": "a calculated one from the Open Quantum Materials Database"}, "values": {"magnetic_order": "antiferromagnetic", "kind_of_order_is_decided_in_this_method": true, "net_moment_μB_per_formula_unit": 0.0, "site_moments_μB": {"Fe": [3.12, -3.12], "O1": [0.03, -0.03], "O2": [0.12, -0.12], "O3": [0.06, -0.06]}, "with_spin_orbit": {"sizes_of_spin_moments_μB": {"Fe": 3.12}}, "without_it_on_the_same_k_points": {"sizes_of_spin_moments_μB": {"Fe": 3.12}}, "list_of_orders": [{"order": "the ground state's order (spins opposed in half of the Fe–Fe pairs at 5.07 Å and none at 5.40 Å)", "energy_meV_per_magnetic_atom": -5.0}, {"order": "spins opposed in half of the Fe–Fe pairs at 5.07 Å and all at 5.40 Å", "energy_meV_per_magnetic_atom": -5.0}, {"order": "spins opposed in all of the Fe–Fe pairs at 5.07 Å and all at 5.40 Å", "energy_meV_per_magnetic_atom": -1.5}, {"order": "spins opposed in all of the Fe–Fe pairs at 5.07 Å and none at 5.40 Å", "energy_meV_per_magnetic_atom": -1.3}, {"order": "parallel spins", "energy_meV_per_magnetic_atom": 0}]}, "ground_state": {"method": "r²SCAN", "program": "dft", "energy_above_hull_meV_per_atom": 0}, "notes_on_the_results": {"notes": ["By their coarse meshes of k-points, the list's energies can be several meV off.", "In r²SCAN+U the crystal comes out ferromagnetic instead.", "Spins are opposed in half of the Fe–Fe pairs at 5.07 Å and in all at 5.26 Å. The spins form alternating (110) layers, 4.5 Å apart.", "This is the lowest state found from seven collinear starts. The list's distances and energies, per Fe, are from rougher runs with fewer k-points, on the structure relaxed from parallel spins. With the full k-points, and relaxed only where that promised a gain, this state lies 5.0 meV per Fe below parallel spins. Relaxing this order promised next to no gain, so its structure is the one to which the parallel start relaxed. The list leaves out further states, from −0.4 up.", "Without a U, the gap in r²SCAN of a compound with moments on an open d shell can be several times too narrow."]}}